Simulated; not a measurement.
{"formula": "La2Pd4Ga3", "space_group": "Cmce", "property": "optical response and colour of a metal", "method": {"name": "r²SCAN", "program": "dft", "known_error": "In our tests on 21 metals, its reflectance near 633 nm missed the measured one by 4 percentage points in the median, but by 19 to 28 in copper, TiN and AuAl₂, and in an earlier test by 38 in VN."}, "notes": ["The spectrum is that of independent particles, without local fields or spin–orbit coupling. The free electrons' damping isn't calculated, but taken as 0.1 eV. The transitions between bands are smeared by 0.1 eV, and their lifetimes, which would smooth peaks and dips, are left out.", "A reflectance is a flat surface's at normal incidence, and the colour is that of its mirror reflection in daylight. They and ε are means over polarisations. The film is free-standing and has that mean ε, and the sunlight is AM1.5G. The sphere is far smaller than the wavelength, and a value for a range is a mean over photon energy.", "r²SCAN misplaces the f levels of La, so the transitions from or to them are unreliable.", "The lowest plasmon is taken as the first energy at which ε₁ rises through zero with an ε₂ under 2, or under 5 if that zero is sharp. The strongest peak of energy loss can lie far higher. Over 8 eV ε₁ often grazes zero, so the plasmon can be many eV wide, and another zero could have counted. Its energy hasn't been tested against measurement."], "values": {"unscreened_plasma_energy_of_free_electrons_eV": 2.56, "least_unscreened_plasma_energy_over_polarisations_eV": 2.39, "polarisation_of_plasmon_and_onset": "along a", "lowest_plasmon_eV": 12.71, "interband_onset_eV": null, "reflectance_percent": {"450 nm": 47, "550 nm": 50, "633 nm": 54, "650 nm": 55}, "permittivity_at_633_nm": {"ε1": -3.1, "ε2": 17}, "interband_ε2": {"0.5 eV": 91, "0.75 eV": 52, "1 eV": 41, "1.25 eV": 28, "1.5 eV": 24, "2 eV": 16, "3 eV": 12, "5 eV": 8.4}, "plasmonic_quality_−ε1/ε2_at_633_nm": 0.19, "colour_CIELAB": {"L*": 76, "a*": 2, "b*": 4, "C*": 4}, "sunlight_absorbed_by_an_opaque_piece_percent": 42, "daylight_through_a_10_nm_film_percent": 30, "width_of_hyperbolic_range_eV": 0.0, "absorption_of_a_small_sphere_in_water_um2_per_um3": {"400 to 700 nm": 18, "700 to 1350 nm": 5.5}, "mean_interband_ε2_from_800_to_2500_nm": 43}, "structure": {"cell": {"a": 5.744, "b": 15.9, "c": 7.563}, "sites": [["La", "8f", 0, 0.1096, 0.4195], ["Pd", "8e", 0.25, 0.4336, 0.25], ["Pd", "8f", 0, 0.1824, 0.0169], ["Ga", "4a", 0, 0, 0], ["Ga", "8e", 0.25, 0.2691, 0.25]], "relaxed_in": "r²SCAN", "starting_structure": "a calculated one from the Alexandria database"}, "ground_state": {"method": "r²SCAN", "program": "dft", "energy_above_hull_meV_per_atom": 38, "magnetic_order": "none"}, "notes_on_the_results": {"notes": ["The free electrons' plasma energy is 2.56 eV (2.7 along a, 2.4 along b and 2.6 along c). The plasmon is given for light polarised along a, where the crystal conducts best. With the transitions between bands, the lowest plasmon lies at 12.71 eV, where that polarisation's ε₁ rises through zero and ε₂, with the free electrons' part, is 1.1.", "For light polarised along a, the ε₂ of the transitions between bands is already over 1 at 0.3 eV, the lowest energy that is looked at, so no onset is given. A clear window, in which it stays under 1 just above the plasmon, is looked for only where the plasmon lies under 5 eV.", "At 633 nm, depending on the polarisation, it reflects 56% along a, 53% along b and 54% along c, a contrast of 3 points.", "The absorption of a small sphere of it in water has no strong, clear peak between 0.5 and 5 eV, but rises to 61 μm² per μm³ by 5 eV. The sphere's plasmon needs ε₁ near −3.5 and a small ε₂.", "From 2.19 eV to 3.21 eV, ε₁ is negative for one polarisation and positive for another, and that is the widest of several such stretches. But to count as hyperbolic it has to be larger in size than ε₂ in both, and no such range is 0.05 eV wide. Within that stretch it comes nearest at 2.76 eV, where ε is −1.6 + 12i along a, −0.71 + 13i along b and 1.6 + 13i along c."]}, "run_times": {"this_property": ["r²SCAN single point with independent-particle optics (18 atoms, 200 k-points, 100-point k-mesh for the optics, 323 bands, k·p interpolation between the k-points): 2.0 min on 16 vCPUs (AMD EPYC)."]}}